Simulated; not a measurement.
{"formula": "AgIr2F11", "space_group": "I4/mcm", "property": "Mössbauer parameters", "of": {"nucleus": "193Ir"}, "method": {"name": "r²SCAN", "program": "dft", "known_error": "These runs use the DFT code's usual PAW data, as the ground state did."}, "notes": ["The hyperfine field rests on the calculated magnetic order, leaves out its orbital and dipolar parts, which can be as large, and isn't given as a value. It has hardly been tested at this nucleus, and may be several times off.", "Spin–orbit coupling is left out, which can move the gradients at and beside Ir. In our tests it moved some heavy elements' by next to nothing, and Bi's in Bi₂Se₃ by over half.", "The gradients are those of the magnetic state, whose order, uneven filling of the orbitals or slight distortion can give a site a gradient or an asymmetry that the structure's symmetry forbids.", "The gradient at Ir depends on how its open d shell is filled, which spin–orbit coupling, left out here, can change. In our tests on four salts of Fe with nearly degenerate d orbitals, the splittings were mostly 1.6 to 3 times too large.", "The remaining notes are on the crystal's structure and ground state.", "The ground state's band edges weren't searched for again with spin–orbit coupling, so its gap with that may be too wide. The ground state's two gaps alone don't show whether spin–orbit coupling has inverted the bands.", "With spin–orbit coupling a gap in r²SCAN is usually too narrow, unless the bands are inverted, so it needn't be nearer the real one than the gap without.", "The magnetic orders were compared without spin–orbit coupling, which is strong on Ir, and can change which is lowest.", "r²SCAN can choose the wrong magnetic order, or give one to a crystal that really has none."], "caution": "The crystal's structure or ground state is in some doubt; see the notes after the results.", "values": {"sites": {"Ir": {"isomer_shift_mm_per_s": -0.66, "quadrupole_splitting_mm_per_s": 0.12, "Vzz_1e21_V_per_m2": 0.74, "asymmetry": 0.3, "Vzz_axis": "at right angles to c", "contact_hyperfine_field_T": null}}}, "structure": {"cell": {"a": 9.002, "c": 10.402}, "sites": [["Ag", "4a", 0, 0, 0.25], ["Ir", "8h", 0.1566, 0.6566, 0], ["F", "4d", 0, 0.5, 0], ["F", "8h", 0.3015, 0.8015, 0], ["F", "32m", 0.0544, 0.237, 0.3716]], "relaxed_in": "r²SCAN", "starting_structure": "a calculated one from the Alexandria database"}, "ground_state": {"method": "r²SCAN", "program": "dft", "energy_above_hull_meV_per_atom": 26, "magnetic_order": "antiferromagnetic"}, "notes_on_the_results": {"notes": ["The parameters are for atoms at rest. Velocities are for the γ ray of 73 keV. The splitting has the sign of eQVzz, for the ground level's tabulated quadrupole moment Q of +751 mb (Stone, IAEA, INDC(NDS)-0833, 2021).", "At Ir the calculation gives a contact hyperfine field of size 73.3 T.", "By Löwdin's projections in the DFT code, Ir's d orbitals hold 6.42 electrons, and dxy + dx²−y² − (dxz + dyz)/2 − dz² is +0.13, with z along the axis of Vzz. These counts move charge from anions to cations, so they compare only between sites with like neighbours, and to about 0.03 electron. A positive imbalance makes Vzz more positive, but uneven p orbitals, which aren't counted, often outweigh it.", "The isomer shift is against Ir metal, from the density at the nucleus by a straight line that is fitted to the measured shifts of 7 sites. So few sites make the known error itself unsure, and five of them are complex ions, which we calculated in salts of our own choice.", "The remaining notes are on the crystal's structure and ground state.", "Without a U, the gap in r²SCAN of a compound with moments on an open d shell can be several times too narrow."]}, "run_times": {"this_property": ["r²SCAN single point with electric field gradients (56 atoms, 48 k-points, spin-polarised): 88 s on 16 vCPUs (Intel Xeon).", "r²SCAN single point (56 atoms, 48 k-points, spin-polarised): 61 s on 16 vCPUs (AMD EPYC).", "Together these used 40 vCPU-minutes."]}}